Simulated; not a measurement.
{"formula": "PbSO4", "space_group": "Pnma", "property": "Seebeck coefficient against doping and temperature", "of": {"carriers": "electrons"}, "method": {"name": "Boltzmann equation at a constant relaxation time, on HSE06's bands with spin–orbit coupling, as our own script fitted them to its levels and r²SCAN's", "program": "The DFT code and BoltzTraP2 26.3.1", "known_error": "In our only tests with gaps over 1 eV in r²SCAN, on three oxides and TiCoSb, whose gaps reach 2.2 eV, it fell short of all 14 measured coefficients, typically by a third. Our checks add no k-points between the lines that a note describes, so a value can occasionally be off by several times what they show, above all where many bands cross near an edge, as in a supercell."}, "notes": ["Each mass is that of one parabolic band with as many electrons and the same conductivity or Seebeck coefficient.", "The values without an axis are for grains of all orientations side by side.", "While one sign of carrier conducts, the coefficient depends on how the relaxation time changes with energy, and not on its length. The second set of values has scattering in proportion to the density of states, which in doped crystals missed measurements by more, nearly always falling short, and sometimes had the wrong sign.", "Doping only moves the Fermi level in the static crystal's bands, which is crude at 10²¹ per cm³. Phonon drag and polarons are left out, and whether the crystal can be so doped or so heated isn't calculated.", "The remaining notes are on the crystal's structure and ground state.", "The gap in r²SCAN is typically 20 to 30% too narrow, by our tests.", "With spin–orbit coupling a gap in r²SCAN is usually too narrow, so it needn't be nearer the real one than the gap without."], "caution": "Some of these results are doubtful; see the notes after them.", "values": {"net_doping_per_cm3": [1e+18, 1e+19, 1e+20, 1e+21], "seebeck_coefficient_microvolt_per_K": {"300 K": [-666, -468, -277, -110], "600 K": [-753, -555, -357, -167], "900 K": [-793, -594, -396, -201]}, "seebeck_coefficient_with_scattering_by_density_of_states_microvolt_per_K": {"300 K": [-568, -371, -187, -70], "600 K": [-690, -492, -297, -123], "900 K": [-748, -550, -353, -165]}, "seebeck_coefficient_by_axis_microvolt_per_K": {"a": {"300 K": [-647, -449, -257, -93], "600 K": [-737, -539, -342, -154], "900 K": [-780, -581, -383, -189]}, "b": {"300 K": [-677, -479, -288, -118], "600 K": [-761, -563, -365, -172], "900 K": [-799, -601, -403, -206]}, "c": {"300 K": [-672, -474, -283, -115], "600 K": [-757, -558, -361, -169], "900 K": [-794, -596, -398, -201]}}, "conductivity_over_relaxation_time_1e18_per_ohm_m_s": {"300 K": [0.013, 0.13, 1.3, 11], "600 K": [0.0098, 0.098, 0.97, 8.6], "900 K": [0.0078, 0.078, 0.77, 7.1]}, "conductivity_over_relaxation_time_by_axis_1e18_per_ohm_m_s": {"a": {"300 K": [0.013, 0.13, 1.2, 8.4], "600 K": [0.0081, 0.081, 0.79, 6.6], "900 K": [0.006, 0.06, 0.59, 5.3]}, "b": {"300 K": [0.017, 0.17, 1.6, 14], "600 K": [0.013, 0.13, 1.3, 12], "900 K": [0.011, 0.11, 1.1, 9.9]}, "c": {"300 K": [0.011, 0.11, 1.0, 8.9], "600 K": [0.0083, 0.082, 0.82, 7.4], "900 K": [0.0066, 0.066, 0.66, 6.0]}}, "fermi_level_above_the_conduction_band_bottom_eV": {"300 K": [-0.13, -0.07, -0.01, 0.08], "600 K": [-0.33, -0.21, -0.09, 0.05], "900 K": [-0.55, -0.38, -0.2, 0.0]}, "conductivity_mass_in_electron_masses": {"300 K": [2.1, 2.1, 2.2, 2.7], "600 K": [2.9, 2.9, 2.9, 3.3], "900 K": [3.6, 3.6, 3.7, 4.0]}, "seebeck_mass_in_electron_masses": {"300 K": [3.8, 3.8, 3.9, 4.1], "600 K": [3.7, 3.7, 3.7, 3.6], "900 K": [3.4, 3.4, 3.4, 3.2]}, "highest_power_factor_over_relaxation_time_1e10_W_per_m_K2_s": {"300 K": 14, "600 K": 24, "900 K": 28}, "doping_at_that_power_factor_per_cm3": {"300 K": 5e+20, "600 K": 9e+20, "900 K": 1e+21}, "seebeck_coefficient_at_that_power_factor_microvolt_per_K": {"300 K": -154, "600 K": -179, "900 K": -201}, "gap_of_these_bands_eV": 5.2}, "structure": {"cell": {"a": 14.189, "b": 5.238, "c": 4.716}, "sites": [["Pb", "4c", 0.1005, 0.25, 0.2044], ["S", "4c", 0.3651, 0.25, 0.1637], ["O", "4c", 0.27, 0.25, 0.2838], ["O", "4c", 0.3646, 0.25, 0.8505], ["O", "8d", 0.0817, 0.5188, 0.76]], "relaxed_in": "r²SCAN", "starting_structure": "a calculated one from the Materials Project"}, "ground_state": {"method": "r²SCAN", "program": "dft", "energy_above_hull_meV_per_atom": 33, "magnetic_order": "none"}, "notes_on_the_results": {"notes": ["The bands are r²SCAN's, corrected by a fit to HSE06's own levels at 36 k-points. Near the edges the fit misses a point that is left out of it by about 3 meV, on average.", "The bands have a gap of 5.20 eV, against a gap of 4.34 eV in r²SCAN with spin–orbit coupling.", "The sums count the calculated bands' states within 1.2 eV of the band edges, with BoltzTraP2's limit on the Fermi function's argument (fd._FD_XMAX) set to 60. For the second set, our script finds the mean squared velocity at each energy in bins of 0.005 meV, on up to eight randomly shifted k-meshes.", "BoltzTraP2 interpolated the bands from 656 k-points that symmetry leaves distinct, and misses further points near the edges by about 1 meV. The crystal's lattice planes lie up to 14.2 Å apart, so each k-point near a band edge was put on a line of 16 across the zone, at right angles to those planes. As a check, the sums were repeated with lines of half as many, and with a Fourier series that is smoother from one line to the next, each time with other random shifts. That changes the given tables of Seebeck coefficients and conductivities by 2% or less, with a coefficient's size taken as at least 86 μV/K and at most 500.", "The highest power factor is sought among the dopings of 10¹⁷ to 10²¹ per cm³ that give the coefficient the carriers' own sign, and leave the Fermi level within 0.5 eV of the gap. At 900 K it is still rising at one of those limits.", "The remaining notes are on the crystal's structure and ground state.", "The crystal's relaxation moved far from the starting structure.", "The crystal lies 33 meV per atom above another structure of this formula, a measured one (COD 9015524) in space group Pnma too but with its atoms arranged differently."]}, "run_times": {"this_property": ["r²SCAN+SOC single point with band energies, 7 runs (24 atoms, 32 k-points): from 11 s (bands at 6 k-points) to 92 s (bands at 69 k-points) on 16 vCPUs, summing to 5.0 min.", "Gaussian-process model of a hybrid's correction to the bands, 3 runs: 2 s each on 4 vCPUs (AMD EPYC), summing to 6 s.", "HSE06+SOC single point with band energies, 3 runs (24 atoms, 12 k-points, light settings): from 83 s (bands at 9 k-points) to 2.8 min (bands at 12 k-points) on 32 vCPUs (Intel Xeon), summing to 7.0 min.", "r²SCAN+SOC single point with band energies, 7 runs (24 atoms, 32 k-points, bands at 73 k-points): 64 s to 4.7 min each on 16 vCPUs (Intel Xeon), summing to 18 min.", "BoltzTraP2, band interpolation and Boltzmann transport, 3 runs (24 atoms, 16 bands): from 37 s (367 irreducible k-points) to 46 s (656 irreducible k-points) on 4 vCPUs (AMD EPYC), summing to 2.0 min.", "Together these used 10 vCPU-hours."]}}